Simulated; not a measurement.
{"material": "amorphous SiO₂/largely crystalline HfO₂ with an oxide layer of 75% Sc and 25% Nb", "family": "dipole layers between amorphous silica and largely crystalline hafnia", "design": {"dopant": "Sc", "codopant": "Nb", "share": 25}, "added_cations_1e14_per_cm2": {"Nb": 1.81, "Sc": 5.44}, "method": "Learned potentials made this structure. NEP89 quenched the two films, and PET-MAD relaxed them, and then, with every mass set to 25 u, melted the middle of the stack at 5000 K, held it at 3200 K for 4.5 ps, cooled it to 1400 K in 9 ps and then to 100 K, and relaxed it. r²SCAN at 500 eV (PAW, Γ point, dipole correction) then relaxed it for up to 12 steps, towards 0.12 eV/Å. Atoms tagged 0 stayed where the potentials put them, and those tagged 2 moved as one body. The undoped stacks' and crystalline oxides' values were calculated beforehand in the DFT code, with the same PAW files. A threshold shift is the vacuum step of a blank, which is the same stack with a layer of HfO₂, less this stack's.", "check_against_measurements": "This method missed its check: for six elements, differences between mean shifts were 0.32 V off, where 0.25 was allowed and predicting no change gives 0.44. That supports a large change's direction, and not its size. The other quantities are unchecked. No measured shift was compared for Nb. Measured with Sc alone, in other stacks: −0.05 V for a whole film of its oxide, with fixed charge taken out (Adachi et al., ECS Transactions 11(4), 157, 2007).", "limits": "There is no silicon channel, gate metal or fixed charge, and the layer was put at the interface by hand. The potentials have no explicit long-range electrostatics. PET-MAD's energies favour large dipoles more than r²SCAN's do, so it probably exaggerates differences between layers. The slab's free faces can set its gap. The melt's height is fixed by an assumed volume for each oxide, which the added thickness mostly repeats.", "note": "This is one small glass. Its step scatters from glass to glass by 0.6 to 1.2 V, depending on the layer, so only the mean of many is a prediction. A state's shares are as the DFT code divides it among the atoms, and another division would give other shares.", "zero_of_the_shifts": "The blank only adds HfO₂ to HfO₂, which should shift nothing, yet its vacuum step lies 0.26 ± 0.05 V from that of the stack with no layer, for an unknown cause. So the zero of these shifts is unsure by about that much, and those from the blank were mostly more negative than the measured ones. This layer's mean shift is negative from the blank and positive from the stack with no layer, so the calculation doesn't show which way it moves a threshold.", "threshold_shift_of_all_cells_V": {"mean": -0.209, "standard_error": 0.058, "cells": 128, "mean_from_the_stack_with_no_layer": 0.055}, "r2SCAN": {"vacuum_step_hafnia_less_silica_eV": -1.432, "slab_gap_eV": 3.992, "highest_filled_state_shares": {"Si": 0.0, "O": 0.95, "Hf": 0.05, "Sc": 0.0, "Nb": 0.0}, "lowest_empty_state_shares": {"Si": 0.01, "O": 0.29, "Hf": 0.05, "Sc": 0.19, "Nb": 0.47}, "threshold_shift_V": -0.184, "largest_force_left_eV_per_angstrom": 0.071, "dopants": {"Nb": {"effective_coordination_number": 3.85, "oxygen_bond_angstrom": 1.868, "share_of_its_oxygens_on_Si": 0.22, "share_of_its_oxygens_on_Hf": 0.44}, "Sc": {"effective_coordination_number": 4.3, "oxygen_bond_angstrom": 2.045, "share_of_its_oxygens_on_Si": 0.43, "share_of_its_oxygens_on_Hf": 0.48}}, "Si_O_Si_bridges": 41, "oxygens_on_one_Si": 14, "O_O_bonds": 0}, "structure_from_the_learned_potentials": {"cell_angstrom": [10.5, 10.5, 29.0], "elements": "Si O Si O O O O O O Si O O O O Si Si O Si O Si O O O O Si O Si Si O O Si O O Si Si Si O O O Si O Si O O O Si Si Si Si O O O O O O O O O O O Si Si O O Si O O Si O O O O Hf O O O O O O O O O O O Hf Hf Hf O Hf O O O O O Hf Hf O O Hf O Hf O O O Hf O O O O Hf Hf O O Hf O O O O Hf Hf O O Hf Hf O O Hf O O Hf O O O Hf Hf O O O Hf O Hf O Hf O Sc O O O O O O Sc O O O O Nb O O O Sc Sc Nb Sc O Sc", "tags": "1110101011001010111000011000011000001001101011011110011011100010000111001111212221121112122211122121222212112221222121112112111221111221122122221111111111111111111111", "positions_angstrom": [[2.512, 8.426, 11.7], [10.278, 1.633, 10.573], [4.339, 6.869, 13.726], [9.895, 1.526, 6.246], [6.869, 3.196, 13.204], [2.95, 8.216, 5.524], [3.78, 7.76, 12.441], [3.954, 6.67, 8.949], [9.28, 3.596, 12.264], [8.864, 2.442, 11.179], [7.539, 0.433, 5.478], [5.524, 9.154, 5.449], [1.304, 7.236, 11.803], [8.316, 4.594, 7.89], [6.027, 9.977, 10.85], [4.426, 3.384, 8.772], [3.742, 2.378, 12.667], [7.272, 4.326, 9.093], [2.263, 1.896, 10.592], [0.412, 2.685, 6.789], [1.203, 8.597, 7.436], [1.874, 0.763, 8.414], [1.94, 2.366, 6.373], [7.205, 5.663, 9.979], [8.096, 6.281, 11.171], [10.326, 4.081, 6.224], [7.068, 9.426, 5.92], [8.041, 10.284, 8.519], [0.317, 2.795, 8.418], [5.449, 8.651, 10.099], [0.559, 9.681, 18.885], [9.375, 7.399, 7.47], [2.1, 6.208, 7.019], [9.219, 7.242, 5.852], [4.06, 9.236, 6.179], [2.875, 1.327, 7.224], [8.6, 4.488, 14.836], [3.12, 4.274, 8.444], [8.546, 5.795, 5.527], [8.133, 4.224, 13.275], [6.518, 9.848, 12.379], [1.636, 7.568, 6.246], [7.92, 7.833, 11.395], [5.764, 4.244, 8.419], [7.885, 3.096, 10.049], [3.826, 1.881, 11.162], [8.265, 1.59, 6.355], [4.164, 8.263, 9.217], [0.458, 6.72, 10.492], [4.581, 3.05, 10.324], [7.368, 10.365, 9.972], [0.289, 7.352, 5.319], [3.415, 0.221, 6.18], [9.663, 5.88, 10.864], [2.874, 8.722, 10.144], [9.588, 9.929, 8.183], [9.311, 7.012, 13.804], [4.743, 0.543, 10.873], [8.462, 1.222, 12.173], [7.849, 1.303, 7.934], [10.303, 8.498, 8.233], [2.657, 5.803, 8.493], [1.447, 5.883, 9.553], [7.112, 9.356, 7.552], [8.732, 4.411, 6.346], [4.313, 8.902, 7.73], [8.168, 8.371, 5.318], [1.071, 1.781, 9.48], [8.876, 1.894, 17.761], [0.01, 8.098, 9.764], [4.19, 2.051, 7.87], [7.878, 3.098, 5.853], [4.525, 10.298, 18.15], [4.402, 3.163, 20.026], [0.548, 3.932, 16.376], [0.801, 3.195, 19.361], [0.805, 4.208, 23.681], [7.884, 7.367, 16.206], [4.307, 4.208, 23.681], [0.806, 9.457, 23.682], [9.558, 1.799, 21.672], [3.363, 1.472, 17.731], [6.02, 4.175, 18.335], [7.807, 9.456, 23.681], [6.279, 2.528, 19.738], [4.955, 3.393, 13.912], [2.689, 7.261, 19.641], [4.308, 9.456, 23.681], [1.122, 4.801, 18.098], [6.057, 9.774, 21.862], [6.055, 1.801, 21.672], [9.558, 9.773, 21.861], [6.388, 9.468, 17.791], [4.158, 0.604, 20.031], [2.422, 8.098, 16.439], [2.556, 8.306, 23.252], [4.303, 7.016, 23.619], [3.401, 3.228, 15.382], [9.558, 3.057, 23.254], [0.64, 0.564, 19.786], [4.307, 5.642, 22.151], [7.809, 4.207, 23.682], [7.809, 7.015, 23.622], [4.308, 1.767, 23.628], [9.665, 7.119, 19.451], [2.556, 4.526, 21.863], [4.235, 5.967, 20.032], [0.907, 8.401, 19.852], [9.558, 4.521, 21.859], [6.057, 3.056, 23.255], [9.558, 8.306, 23.253], [7.823, 0.801, 19.962], [0.807, 7.015, 23.626], [4.308, 0.394, 22.156], [2.551, 7.052, 21.668], [3.809, 8.664, 19.058], [0.808, 1.766, 23.627], [2.955, 3.978, 18.096], [6.106, 8.218, 16.121], [2.791, 2.231, 19.562], [2.559, 1.804, 21.673], [9.471, 9.192, 18.598], [9.504, 2.29, 19.634], [2.557, 3.058, 23.256], [3.263, 7.133, 14.906], [0.801, 5.864, 19.977], [4.542, 3.11, 17.165], [6.058, 4.524, 21.863], [6.058, 7.05, 21.67], [5.969, 6.016, 19.037], [7.838, 6.37, 19.81], [9.93, 6.054, 17.783], [8.017, 3.494, 19.971], [7.808, 0.392, 22.154], [0.806, 5.643, 22.152], [7.16, 9.656, 14.882], [5.96, 3.503, 15.772], [7.807, 1.765, 23.624], [0.808, 0.394, 22.155], [2.213, 6.601, 17.769], [7.809, 5.641, 22.152], [9.56, 7.049, 21.67], [6.057, 8.307, 23.251], [2.558, 9.778, 21.864], [9.429, 6.392, 15.698], [5.782, 7.512, 14.178], [1.332, 4.698, 13.759], [7.597, 5.574, 12.557], [5.502, 1.298, 14.301], [1.502, 9.611, 17.6], [5.437, 6.818, 17.401], [7.909, 3.078, 16.208], [1.69, 9.599, 12.472], [0.653, 7.778, 15.545], [8.254, 1.62, 15.064], [9.549, 9.586, 13.362], [7.122, 0.738, 13.831], [5.943, 1.573, 17.959], [0.776, 1.818, 13.964], [4.552, 5.293, 13.448], [0.072, 0.558, 12.634], [7.953, 0.08, 18.107], [1.499, 3.339, 14.802], [0.354, 8.124, 13.618], [4.136, 9.268, 16.399], [7.727, 8.222, 13.328]]}, "structure_after_r2SCAN": {"cell_angstrom": [10.5, 10.5, 29.0], "elements": "Si O Si O O O O O O Si O O O O Si Si O Si O Si O O O O Si O Si Si O O Si O O Si Si Si O O O Si O Si O O O Si Si Si Si O O O O O O O O O O O Si Si O O Si O O Si O O O O Hf O O O O O O O O O O O Hf Hf Hf O Hf O O O O O Hf Hf O O Hf O Hf O O O Hf O O O O Hf Hf O O Hf O O O O Hf Hf O O Hf Hf O O Hf O O Hf O O O Hf Hf O O O Hf O Hf O Hf O Sc O O O O O O Sc O O O O Nb O O O Sc Sc Nb Sc O Sc", "tags": "1110101011001010111000011000011000001001101011011110011011100010000111001111212221121112122211122121222212112221222121112112111221111221122122221111111111111111111111", "positions_angstrom": [[2.515, 8.419, 11.668], [10.271, 1.611, 10.544], [4.373, 6.838, 13.652], [9.895, 1.526, 6.246], [6.894, 3.177, 13.137], [2.95, 8.216, 5.524], [3.786, 7.757, 12.402], [3.954, 6.67, 8.949], [9.307, 3.569, 12.228], [8.86, 2.422, 11.153], [7.539, 0.433, 5.478], [5.524, 9.154, 5.449], [1.321, 7.217, 11.777], [8.316, 4.594, 7.89], [6.025, 9.966, 10.837], [4.426, 3.384, 8.772], [3.744, 2.341, 12.656], [7.27, 4.325, 9.087], [2.258, 1.887, 10.584], [0.412, 2.685, 6.789], [1.203, 8.597, 7.436], [1.874, 0.763, 8.414], [1.94, 2.366, 6.373], [7.203, 5.664, 9.967], [8.104, 6.275, 11.151], [10.326, 4.081, 6.224], [7.068, 9.426, 5.92], [8.041, 10.284, 8.519], [0.317, 2.795, 8.418], [5.453, 8.639, 10.092], [0.61, 9.616, 18.79], [9.375, 7.399, 7.47], [2.1, 6.208, 7.019], [9.219, 7.242, 5.852], [4.06, 9.236, 6.179], [2.875, 1.327, 7.224], [8.633, 4.45, 14.785], [3.12, 4.274, 8.444], [8.546, 5.795, 5.527], [8.16, 4.2, 13.23], [6.513, 9.832, 12.365], [1.636, 7.568, 6.246], [7.93, 7.828, 11.378], [5.764, 4.244, 8.419], [7.871, 3.088, 10.04], [3.822, 1.862, 11.145], [8.265, 1.59, 6.355], [4.168, 8.259, 9.208], [0.459, 6.707, 10.477], [4.575, 3.039, 10.322], [7.366, 10.366, 9.968], [0.289, 7.352, 5.319], [3.415, 0.221, 6.18], [9.663, 5.868, 10.837], [2.872, 8.73, 10.116], [9.588, 9.929, 8.183], [9.373, 6.98, 13.734], [4.746, 0.534, 10.847], [8.46, 1.198, 12.146], [7.849, 1.303, 7.934], [10.303, 8.498, 8.233], [2.657, 5.803, 8.493], [1.44, 5.87, 9.538], [7.112, 9.356, 7.552], [8.732, 4.411, 6.346], [4.313, 8.902, 7.73], [8.168, 8.371, 5.318], [1.07, 1.777, 9.471], [8.911, 1.866, 17.673], [0.015, 8.096, 9.764], [4.19, 2.051, 7.87], [7.878, 3.098, 5.853], [4.576, 10.242, 18.052], [4.464, 3.106, 19.922], [0.611, 3.922, 16.263], [0.843, 3.127, 19.268], [0.87, 4.137, 23.583], [7.923, 7.309, 16.078], [4.371, 4.137, 23.583], [0.871, 9.386, 23.584], [9.623, 1.728, 21.574], [3.416, 1.418, 17.649], [6.1, 4.104, 18.256], [7.871, 9.385, 23.583], [6.329, 2.435, 19.635], [4.985, 3.383, 13.845], [2.753, 7.183, 19.547], [4.372, 9.386, 23.584], [1.169, 4.733, 18.014], [6.122, 9.703, 21.764], [6.12, 1.73, 21.574], [9.622, 9.702, 21.763], [6.435, 9.409, 17.713], [4.246, 0.552, 19.938], [2.47, 8.035, 16.379], [2.62, 8.235, 23.154], [4.368, 6.945, 23.521], [3.446, 3.222, 15.309], [9.622, 2.986, 23.156], [0.694, 0.49, 19.699], [4.372, 5.57, 22.053], [7.873, 4.136, 23.584], [7.874, 6.944, 23.524], [4.373, 1.696, 23.531], [9.726, 7.062, 19.36], [2.621, 4.455, 21.765], [4.294, 5.902, 19.944], [0.971, 8.334, 19.744], [9.622, 4.45, 21.761], [6.122, 2.985, 23.157], [9.622, 8.235, 23.155], [7.887, 0.72, 19.846], [0.871, 6.944, 23.528], [4.373, 0.324, 22.058], [2.616, 6.981, 21.57], [3.82, 8.616, 18.956], [0.872, 1.695, 23.53], [3.004, 3.928, 18.021], [6.136, 8.144, 16.062], [2.846, 2.182, 19.473], [2.623, 1.733, 21.576], [9.522, 9.138, 18.499], [9.545, 2.218, 19.546], [2.621, 2.987, 23.158], [3.321, 7.06, 14.86], [0.861, 5.801, 19.886], [4.587, 3.067, 17.078], [6.123, 4.453, 21.766], [6.122, 6.979, 21.572], [6.044, 5.93, 18.986], [7.912, 6.291, 19.735], [9.975, 5.995, 17.7], [8.06, 3.409, 19.913], [7.873, 0.32, 22.056], [0.871, 5.572, 22.054], [7.18, 9.634, 14.865], [5.992, 3.515, 15.696], [7.872, 1.694, 23.526], [0.873, 0.323, 22.057], [2.265, 6.529, 17.68], [7.874, 5.57, 22.054], [9.625, 6.978, 21.572], [6.121, 8.236, 23.154], [2.623, 9.707, 21.767], [9.496, 6.337, 15.623], [5.813, 7.481, 14.106], [1.402, 4.588, 13.61], [7.625, 5.558, 12.534], [5.518, 1.284, 14.28], [1.542, 9.57, 17.494], [5.508, 6.748, 17.368], [7.928, 3.062, 16.169], [1.688, 9.588, 12.435], [0.703, 7.712, 15.487], [8.258, 1.598, 15.032], [9.546, 9.568, 13.348], [7.13, 0.709, 13.805], [6.003, 1.516, 17.833], [0.797, 1.746, 13.94], [4.59, 5.271, 13.337], [0.056, 0.532, 12.595], [8.007, 0.031, 17.962], [1.551, 3.277, 14.71], [0.386, 8.12, 13.583], [4.19, 9.203, 16.319], [7.77, 8.195, 13.318]]}, "run_times": ["melt and quench of 2 cells with the learned potential PET-MAD, 64 runs (166 atoms): 2,977 to 4,756 s each on 4 vCPUs (AMD EPYC, Intel Xeon).", "r²SCAN relaxation, 128 runs (166 atoms): 106 to 1,069 s each on 16 vCPUs (AMD EPYC, Intel Xeon).", "HSE06 single point, 4 runs (166 atoms): 467 to 502 s each on 16 vCPUs (AMD EPYC)."]}